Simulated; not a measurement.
{"formula": "Fr2NiPo2", "space_group": "Immm", "property": "Bader charges", "method": {"name": "r²SCAN+rVV10, with Bader's analysis of the density", "program": "our DFT code", "known_error": "In our tests on over 100 crystals, our DFT code's and VASP's mean charges of an element differed by 0.01 e in the median, and by about 0.3 e at most, in perchlorates, where our DFT code's match a calculation with all the electrons."}, "notes": ["A Bader charge is not an oxidation state: in a salt it's usually smaller, and in an alloy it also counts how the atoms share the space.", "Our own script averages the atoms' charges, and gives any maximum of the density on a bond between two like atoms of a non-metal or metalloid to those atoms.", "The values leave out spin–orbit coupling.", "The remaining notes are on the crystal's structure and ground state.", "Nearly all the compounds of Fr and Po from which the hull is built are copies of like elements' compounds, so a missing competing phase is likelier than usual.", "The ground state's two gaps alone don't show whether spin–orbit coupling has inverted the bands.", "Without spin–orbit coupling, the gap in r²SCAN+rVV10 of a compound of Pb, Bi or Po can be far wider than the real one, as it is in PbTe and Bi₂Te₃.", "With spin–orbit coupling a gap in r²SCAN+rVV10 is usually too narrow, unless the bands are inverted, so it needn't be nearer the real one than the gap without."], "values": {"mean_charges_e": {"Fr": 0.71, "Ni": -0.02, "Po": -0.7}, "mean_basin_volumes_Å3": {"Fr": 44.0, "Ni": 20.0, "Po": 46.6}}, "structure": {"cell": {"a": 4.008, "b": 8.609, "c": 11.66}, "sites": [["Fr", "4i", 0, 0, 0.3026], ["Ni", "2b", 0, 0.5, 0.5], ["Po", "4g", 0, 0.2, 0]], "relaxed_in": "r²SCAN+rVV10", "starting_structure": "a guess, made by putting other elements into a structure that learned potentials had estimated from like compounds, and scaling its cell"}, "ground_state": {"method": "r²SCAN+rVV10", "program": "our DFT code", "energy_above_hull_meV_per_atom": 139, "magnetic_order": "none"}, "run_times": {"this_property": ["Our DFT code, r²SCAN+rVV10 single point with Bader charges (5 atoms, 288 k-points): 34 s on 4 vCPUs (Intel Xeon)."]}}